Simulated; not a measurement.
{"formula": "MgSnN2", "space_group": "I-42d", "property": "point defect", "of": {"defect": "Al on Mg's site"}, "method": {"name": "HSE06 supercell at one k-point, with the atoms held where r²SCAN left them after a search in PBEsol, and corrected for its size", "program": "VASP 6.6.1, with our DFT code for the band gap and the permittivities, and pydefect 0.10.1 for the correction"}, "notes": ["Charges from +1 to −1 were calculated, in a supercell of 64 atoms whose images lie 9.7 Å apart. There, at one mean-value k-point, away from Γ, VASP relaxed nine defect structures with PBEsol, and then, with r²SCAN, the best at each charge that the defect held. A relaxation stops, often at its first step in the second functional, once it is predicted to gain under 4 meV more in the first or 8 meV in the second, and that gain is counted. One that runs out of steps may have up to 50 meV left. The size correction (after Kumagai and Oba) uses a static permittivity of 9.3 to 10.2 by axis.", "Only the nearest neighbours are listed, so longer bonds may be left out.", "A shallow level's depth isn't the hybrid's own, since the model takes its mass and permittivity from the study in r²SCAN.", "The remaining notes are on the crystal's structure and ground state.", "The gap in r²SCAN is typically 20 to 30% too narrow, by our tests."], "caution": "Some of these results are doubtful; see the notes after them.", "structure": {"cell": {"a": 4.83, "c": 9.564}, "sites": [["Mg", "4a", 0, 0, 0], ["Sn", "4b", 0, 0, 0.5], ["N", "8d", 0.254, 0.25, 0.125]], "relaxed_in": "r²SCAN", "starting_structure": "a calculated one from the Open Quantum Materials Database"}, "values": {"host_band_gap_eV": 2.18, "stable_charges": [1, 0], "transition_levels": [{"charges": "+1/0", "above_valence_band_eV": 2.15, "below_conduction_band_eV": 0.03, "kind": "shallow donor"}]}, "ground_state": {"method": "r²SCAN", "program": "our DFT code", "energy_above_hull_meV_per_atom": 21, "magnetic_order": "none"}, "notes_on_the_results": {"notes": ["VASP then ran HSE06 on two of the defect's structures and on the perfect cell, with the atoms held. Those are the states that were stable in r²SCAN or might become so, and the hybrid hasn't tested any other charge. The valence-band top is the perfect cell's highest level, moved by r²SCAN's step from its k-point to the true top, and the gap of 2.2 eV is HSE06's by our DFT code. These values leave out spin–orbit coupling, which hardly changes the ground state's gap.", "As the Fermi level rises through the gap, the defect's charge goes from +1 to 0. (+1/0) is shallow: no deeper state of its electron was found, and a hydrogen-like model with a calculated band mass of 0.18 free-electron masses binds it by roughly 0.027 eV. No negative state was found to be stable in the gap.", "Counting from the valence-band top, the study from r²SCAN's energies, in the same gap, has (+1/0) shallow, about 0.027 eV from the conduction-band bottom by a hydrogen-like model.", "At a charge of +1, it has 4 N at 1.94 Å, where Mg had 4 N at 2.10 Å.", "In HSE06 some of the charge is in a band at a charge of 0, so that state is left out.", "At a charge of −1 the extra electrons spread widely from each of the search's usual starting structures that settled in PBEsol, whose conduction band lies too low. So three distorted starting structures were relaxed again at a k-point where that band lies 0.89 eV higher. None gave a settled structure with those electrons localised in the gap. A DX centre isn't ruled out.", "These further numbers aren't settled. A state at a charge of 0 isn't counted, since some of the charge is in a band. If it is counted, then by HSE06's own states, at +1 and 0, (+1/0) lies 0.63 eV inside the conduction band. The energy of so spread an electron depends on the cell. At its one k-point, the perfect crystal's lowest empty level lies 1.00 eV above the conduction-band bottom, and the electron gains up to 0.15 eV by exchange with itself.", "The remaining notes are on the crystal's structure and ground state.", "The crystal lies 21 meV per atom above another structure of this formula, one from the Materials Project in space group Pna2_1."], "on_the_method": {"known_error": "Twenty donors' levels were 0.13 eV from measured ones on average, but the eight deeper than 0.1 eV were 0.3 off and the worst 1.2."}}, "run_times": {"this_property": ["Our DFT code, HSE06 single point (8 atoms, 147 k-points): 7.6 min on 16 vCPUs (AMD EPYC).", "Our DFT code, r²SCAN single point with band energies (8 atoms, 6×6×6 k-mesh, bands at 4 k-points): 8 s on 4 vCPUs (AMD EPYC).", "Our DFT code, r²SCAN DFPT Γ-point phonons, permittivity and Born charges with their ground state (8 atoms, 200 k-points, further k-points of its own for the field's response): 28 s on 16 vCPUs (AMD EPYC).", "pydefect, finite-size charge corrections, 9 runs: 2 to 3 s each on 4 vCPUs, summing to 20 s.", "Its runs, timed or not, include those on the perfect crystal, and the semilocal search for the defect's structures."]}}